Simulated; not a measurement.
{"formula": "SrCaMgBi2", "space_group": "Cmc2_1", "property": "refractive index and optical absorption", "method": {"name": "r²SCAN with spin–orbit coupling, by independent particles, with the shift that would give HSE06's gap without the coupling, and without excitons, local fields or phonons", "program": "dft", "known_error": "In our tests it missed 15 measured gaps of compounds of Tl, Pb or Bi by 0.4 eV on average, mostly too low, and eight refractive indices were 4% too high."}, "notes": ["Each transition is smeared by 0.1 eV, which limits how well an onset is placed.", "The remaining notes are on the crystal's structure and ground state.", "The ground state's two gaps alone don't show whether spin–orbit coupling has inverted the bands.", "Without spin–orbit coupling, the gap in r²SCAN+rVV10 of a compound of Pb, Bi or Po can be far wider than the real one, as it is in PbTe and Bi₂Te₃.", "With spin–orbit coupling a gap in r²SCAN+rVV10 is usually too narrow, unless the bands are inverted, so it needn't be nearer the real one than the gap without."], "caution": "Some of these results are doubtful; see the notes after them.", "values": {"refractive_index_at_long_wavelengths": 3.48, "electronic_permittivity": 12.1, "refractive_index_at_589_nm": 4.18, "refractive_index_at_589_nm_by_polarisation": {"along a": 4.22, "along b": 4.01, "along c": 4.3}, "birefringence_at_long_wavelengths": 0.038, "birefringence_at_589_nm": 0.289, "abbe_number": null, "onset_of_direct_absorption_at_1_per_μm_eV": 0.7, "onset_above_band_gap_eV": 0.5, "onset_of_direct_absorption_at_10_per_μm_eV": 1.71, "direct_absorption_at_589_nm_per_μm": 23, "efficiency_of_an_ideal_solar_cell_0.5_μm_thick_by_direct_absorption_percent": 1.4}, "structure": {"cell": {"a": 4.798, "b": 18.331, "c": 7.412}, "sites": [["Sr", "4a", 0, 0.1978, 0], ["Ca", "4a", 0, 0.02, 0.2968], ["Mg", "4a", 0, 0.4035, 0.1245], ["Bi", "4a", 0, 0.1715, 0.5179], ["Bi", "4a", 0, 0.4371, 0.517]], "relaxed_in": "r²SCAN+rVV10", "starting_structure": "a guess, made by putting other elements into another crystal's structure, and relaxing or resizing it with learned potentials"}, "ground_state": {"method": "r²SCAN+rVV10", "program": "dft", "energy_above_hull_meV_per_atom": 0, "magnetic_order": "none"}, "notes_on_the_results": {"notes": ["No transition is moved, since without the coupling the least direct gap is already 0.87 eV, as in HSE06. The coupling narrows r²SCAN's least direct gap by 0.37 eV, to 0.50 eV. It narrows r²SCAN's band gap by 0.43 eV, and the same change turns the 0.64 eV in HSE06 into 0.21 eV.", "Some polarisation reaches 1 per μm at 0.50 eV, and at 0.75 eV all of them do, a spread of 0.25 eV. By axis, it is first reached at 0.73 eV along a, 0.75 eV along b and 0.50 eV along c. In between, the strongest absorption falls back to 1.2 per μm, at 0.64 eV.", "Up to 7 eV, the mean ε₂, smoothed, has a peak of 16 at 3.1 eV.", "Light of 589 nm lies above the direct gap, so the index there is the real part of a complex one, which we haven't tested and which can change fast with the wavelength. The mean index doesn't rise from 656 nm to 486, where it is 4.13 and 3.84, so it has no Abbe number.", "Sunlight (AM1.5G) offers 69.0 mA/cm² above the band gap of 0.21 eV, of which a film 500 nm thick on a mirror, with no reflection at its front, absorbs 60.5 by direct transitions. With only the radiative loss of a perfect absorber with that gap, a film's efficiency would be 1.4%.", "Without the coupling, by the same functional and shift, absorption would reach 1 per μm at 1.12 eV, which is 0.48 eV above its band gap of 0.64 eV; the spread between polarisations would be 0.45 eV; at 589 nm the absorption would be 13 per μm and the index 4.38; a film's efficiency would be 14.7%.", "The coupling could be strong enough here to have inverted the bands, which this crystal's symmetry wouldn't show. If it has, this isn't an ordinary insulator's spectrum."]}, "run_times": {"this_property": ["r²SCAN single point, 2 runs (10 atoms): 13 s (36 k-points) and 66 s (144 k-points) on 4 vCPUs (AMD EPYC).", "r²SCAN single point with band energies (10 atoms, 80 k-points, bands at 102 k-points): 19 s on 16 vCPUs (AMD EPYC).", "r²SCAN single point with band energies, 4 runs (10 atoms, 80 k-points): from 16 s (bands at 7 k-points) to 47 s (bands at 18 k-points) on 4 vCPUs (AMD EPYC), summing to 2.1 min.", "HSE06 single point with band energies (10 atoms, 48 k-points, bands at 2 k-points): 42 s on 16 vCPUs (AMD EPYC).", "r²SCAN+SOC single point with band energies (10 atoms, 48 k-points, with a search for the band edges over many further k-points): 27 s on 16 vCPUs (AMD EPYC).", "r²SCAN+SOC ground state and band symmetries (10 atoms, 144 k-points): 99 s on 16 vCPUs (AMD EPYC).", "r²SCAN+SOC single point with independent-particle optics (10 atoms, 80 k-points, 2,160-point k-mesh for the optics, 154 empty bands): 25 min on 32 vCPUs (AMD EPYC).", "r²SCAN single point with independent-particle optics (10 atoms, 80 k-points, 2,160-point k-mesh for the optics, 77 empty bands): 4.8 min on 16 vCPUs (AMD EPYC).", "r²SCAN single point with independent-particle optics (10 atoms, 135 k-points, 77 empty bands): 23 min on 4 vCPUs (AMD EPYC).", "Together these used 17 vCPU-hours."]}}